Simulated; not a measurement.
{"formula": "Rh3Pd2Pt3", "space_group": "C2/m", "property": "plasma frequency and Fermi velocity", "method": {"name": "r²SCAN", "program": "The DFT code and BoltzTraP2 26.3.1", "known_error": "In our tests on 28 metals, its plasma frequencies missed the measured ones by 13% in the median and were mostly too high, most of all in the magnets Fe and FeSn, at 1.7 and 2.6 times the measured."}, "notes": ["BoltzTraP2 interpolated the bands from 10271 irreducible k-points. The sums over the Fermi surface are at 300 K, without spin–orbit coupling. The plasma frequency is Drude's, unscreened. All electrons are taken to have one mean free path λ, which isn't calculated. Correlations that make electrons heavier are left out.", "These are the figures of the magnetic order that is given, and can change much with that order.", "The remaining notes are on the crystal's structure and ground state.", "The magnetic orders were compared without spin–orbit coupling, which is strong on Rh, and can change which is lowest.", "r²SCAN can give a metal moments that are too large, or that the real one lacks, and can choose the wrong order."], "caution": "Some of these results are doubtful; see the notes after them.", "values": {"plasma_frequency_eV": 5.71, "rms_fermi_velocity_1e5_m_per_s": 3.57, "resistivity_times_mean_free_path_1e-16_ohm_m2": 6.24, "lowest_plasma_frequency_eV": 5.34, "highest_plasma_frequency_eV": 6.07, "resistivity_times_mean_free_path_along_best_axis_1e-16_ohm_m2": 5.73, "resistivity_times_mean_free_path_along_worst_axis_1e-16_ohm_m2": 7.06, "spin_polarisation_of_current_percent": -2}, "structure": {"cell": {"a": 5.502, "b": 10.997, "c": 4.761, "beta": 125.39}, "sites": [["Rh", "2a", 0, 0, 0], ["Rh", "4h", 0, 0.3784, 0.5], ["Pd", "4g", 0, 0.2491, 0], ["Pt", "2b", 0, 0.5, 0], ["Pt", "4h", 0, 0.1252, 0.5]], "relaxed_in": "r²SCAN", "starting_structure": "a calculated one from the Alexandria database"}, "ground_state": {"method": "r²SCAN", "program": "dft", "energy_above_hull_meV_per_atom": 41, "magnetic_order": "ferromagnetic"}, "notes_on_the_results": {"notes": ["The plasma frequency is 6.07 eV at 15° from a, 5.71 at 15° from the normal to the ab plane and 5.34 along b, with a root mean square of 5.71.", "The resistivity times λ is 5.73 × 10⁻¹⁶ Ω m² at 2° from the normal to the bc plane, 6.07 at 2° from c and 7.06 along b, with a harmonic mean of 6.24.", "The mean plasma frequency is 4.01 eV for the majority spin and 4.07 eV for the minority spin, which add in squares. In these sums the two spins have 0.77 and 0.67 states per eV and atom, with root-mean-square velocities of 3.42 and 3.73 × 10⁵ m/s. With one relaxation time, the current's spin polarisation is 2%, in favour of the minority spin.", "These figures aren't quite converged: between the two densest k-meshes that were used, the lowest, the middle and the highest plasma frequency differ by 0.19, 0.18 and 0.19 eV, and their root mean square by 3%.", "The remaining notes are on the crystal's structure and ground state.", "Spin–orbit coupling takes the ground state's largest spin moment from 0.85 to 0.37 μB."]}, "run_times": {"this_property": ["r²SCAN single point with band energies, 39 runs (8 atoms, 825 k-points, spin-polarised): from 30 s (bands at 172 k-points) to 2.4 min (bands at 489 k-points) on 16 vCPUs, summing to 32 min.", "BoltzTraP2, band interpolation and Boltzmann transport, 3 runs (8 atoms): from 16 s (24 bands, 172 irreducible k-points) to 42 s (25 bands, 1,256 irreducible k-points) on 4 vCPUs (AMD EPYC), summing to 82 s.", "BoltzTraP2, band interpolation and Boltzmann transport, 2 runs (8 atoms): 48 s (24 bands, 3,689 irreducible k-points) and 5.1 min (25 bands, 10,271 irreducible k-points) on 32 vCPUs (AMD EPYC).", "Together these used 12 vCPU-hours."]}}